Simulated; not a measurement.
{"formula": "ScRhIrSn", "space_group": "I-4m2", "property": "Bader charges", "method": {"name": "r²SCAN, with Bader's analysis of the density", "program": "our DFT code", "known_error": "In our tests on over 100 crystals, our DFT code's and VASP's mean charges of an element differed by 0.01 e in the median, and by about 0.3 e at most, in perchlorates, where our DFT code's match a calculation with all the electrons."}, "notes": ["A Bader charge is not an oxidation state: in a salt it's usually smaller, and in an alloy it also counts how the atoms share the space.", "Our own script averages the atoms' charges, and gives any maximum of the density on a bond between two like atoms of a non-metal or metalloid to those atoms.", "Electrons between the atoms, as in an electride, count as an atom's unless the density has a maximum there.", "The values leave out spin–orbit coupling."], "structure": {"cell": {"a": 4.313, "c": 7.085}, "sites": [["Sc", "2a", 0, 0, 0], ["Rh", "2c", 0, 0.5, 0.25], ["Ir", "2d", 0, 0.5, 0.75], ["Sn", "2b", 0, 0, 0.5]], "relaxed_in": "r²SCAN", "starting_structure": "a calculated one from the Alexandria database"}, "values": {"mean_charges_e": {"Sc": 1.6, "Rh": -0.81, "Ir": -1.37, "Sn": 0.57}, "mean_basin_volumes_Å3": {"Sc": 9.6, "Rh": 18.4, "Ir": 21.7, "Sn": 16.2}}, "ground_state": {"method": "r²SCAN", "program": "our DFT code", "energy_above_hull_meV_per_atom": 0, "magnetic_order": "none"}, "notes_on_the_results": {"notes": ["The remaining notes are on the crystal's structure and ground state.", "The crystal's relaxation began in space group F-43m with 4 atoms in the primitive cell, and didn't keep that symmetry."]}, "run_times": {"this_property": ["Our DFT code, r²SCAN single point with Bader charges (8 atoms, 1,728 k-points): 51 s on 4 vCPUs (AMD EPYC)."]}}